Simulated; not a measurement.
{"formula": "Ni2Fe3Nb(PO4)6", "space_group": "R3", "property": "relaxed structure and formation energy", "method": {"name": "r²SCAN+U (U = 2.4 eV on Ni and 2.5 eV on Fe)", "program": "dft", "known_error": "On oxides and halides with a U in our tests, it missed measured formation enthalpies by 0.03 eV per atom and volumes by 1% on average. Its competing phases and elements may have used any of our builds. Put on one zero, their energies agreed within 0.13 meV per atom in nine of ten, but about one magnetic run in fifty ended in another state."}, "notes": ["A learned potential took the relaxation's first steps, and DFT finished it. No distortion of lower symmetry was looked for, except any that an order of spins or orbitals brings, so the crystal may be unstable against one.", "The hull is built from a list of measured and predicted phases of these elements, in the same method. Most of those were relaxed by a learned potential and then loosely by DFT, which in a few left the potential's cell as it was.", "The energies of the metals with a U, and of O₂, F₂ and Cl₂, each have a shift that is fitted to measured formation enthalpies.", "A label such as Ni1 counts that element's sites, in the structure's order.", "In our tests on oxides, the gap in r²SCAN with a U missed measured ones by 0.5 eV on average, and was about as often too wide as too narrow.", "r²SCAN+U can choose the wrong magnetic order, or give one to a crystal that really has none."], "caution": "Some of these results are doubtful; see the notes after them.", "values": {"formation_energy_eV_per_atom": -2.262, "energy_above_hull_meV_per_atom": 26, "band_gap_eV": 2.91, "gap_is_direct": true, "least_direct_gap_eV": 2.91, "density_g_per_cm3": 3.61, "volume_Å3_per_atom": 12.12, "magnetic_order": "ferrimagnetic", "kind_of_order_is_decided_in_this_method": false, "net_moment_μB_per_formula_unit": 1.0, "dimensions_of_bonding": 3, "is_polar": true, "nearest_neighbours_Å": {"P–O": 1.5, "Fe–O": 1.91, "Nb–O": 1.91, "Ni–O": 2.08}, "neighbours": {"Ni1 and Ni2": "6 O at 2.08 to 2.21 Å", "Fe1, Fe2 and Fe3": "6 O at 1.91 to 2.09 Å [FeO₆ octahedron, angles 77 to 100°]", "Nb": "6 O (3 at 1.91 and 3 at 2.04 Å) [NbO₆ octahedron, angles 79 to 96°]", "P1 and P2": "4 O at 1.50 to 1.59 Å", "O1, O5 and O6": "1 P at 1.50 to 1.51 Å and 1 Fe at 1.91 to 1.93 Å (P–O–Fe 151 to 154°)", "O2": "1 P at 1.58 Å and 1 Nb at 1.91 Å (P–O–Nb 158°)", "O3": "1 P at 1.59 Å, 1 Nb at 2.04 Å and 1 Ni at 2.21 Å", "O4, O7 and O8": "1 P at 1.53 to 1.54 Å, 1 Fe at 2.06 to 2.09 Å and 1 Ni at 2.08 to 2.13 Å"}, "shortest_distances_of_other_pairs_Å": {"Ni–Fe": 2.9, "Ni–Nb": 3.02}, "lowest_mixture_of_other_formulas": [{"formula": "Ni3Fe4(PO4)6", "space_group": "P-1", "share_of_atoms": 0.685, "formation_energy_eV_per_atom": -2.129, "structure_is_from": "the Materials Project"}, {"formula": "FeNb3(PO4)6", "space_group": "R3", "share_of_atoms": 0.315, "formation_energy_eV_per_atom": -2.632, "structure_is_from": "the Materials Project"}], "energy_above_that_mixture_meV_per_atom": 26}, "structure": {"cell": {"a": 8.59, "c": 20.488}, "sites": [["Ni", "3a", 0, 0, -0.0018], ["Ni", "3a", 0, 0, 0.495], ["Fe", "3a", 0, 0, 0.1398], ["Fe", "3a", 0, 0, 0.3508], ["Fe", "3a", 0, 0, 0.6373], ["Nb", "3a", 0, 0, 0.8509], ["P", "9b", 0.0041, 0.7086, 0.2446], ["P", "9b", 0.0332, 0.366, 0.4081], ["O", "9b", 0.003, 0.8035, 0.3064], ["O", "9b", 0.0124, 0.1955, 0.8025], ["O", "9b", 0.0095, 0.8308, 0.9185], ["O", "9b", 0.0199, 0.1843, 0.4214], ["O", "9b", 0.1398, 0.4647, 0.3488], ["O", "9b", 0.1451, 0.6822, 0.8503], ["O", "9b", 0.1664, 0.4873, 0.7356], ["O", "9b", 0.169, 0.6856, 0.2351]], "relaxed_in": "r²SCAN+U (U = 2.4 eV on Ni and 2.5 eV on Fe)", "before_relaxation": {"source": "a calculated one from the Materials Project", "space_group": "R3", "cell": {"a": 8.654, "c": 20.717}, "sites": [["Ni", "3a", 0, 0, 0], ["Ni", "3a", 0, 0, 0.4949], ["Fe", "3a", 0, 0, 0.1404], ["Fe", "3a", 0, 0, 0.3502], ["Fe", "3a", 0, 0, 0.6379], ["Nb", "3a", 0, 0, 0.8513], ["P", "9b", 0.0061, 0.7097, 0.2442], ["P", "9b", 0.0329, 0.3657, 0.4081], ["O", "9b", 0.0062, 0.806, 0.3054], ["O", "9b", 0.011, 0.1966, 0.8026], ["O", "9b", 0.013, 0.8312, 0.9183], ["O", "9b", 0.0173, 0.1828, 0.4206], ["O", "9b", 0.1398, 0.4652, 0.3493], ["O", "9b", 0.1406, 0.6754, 0.8498], ["O", "9b", 0.1673, 0.4869, 0.7361], ["O", "9b", 0.1687, 0.6828, 0.2355]]}}, "notes_on_the_results": {"notes": ["Through its 6 O, Ni1 shares faces with 1 Fe and 1 Nb, and corners with 6 P. Through its 6 O, Ni2 shares faces with 2 Fe, and corners with 6 P. Through its 6 O, each Fe shares a face with 1 Ni, and corners with 6 P. Through its 6 O, Nb shares a face with 1 Ni, and corners with 6 P. Through its 4 O, each P shares corners with 2 Ni, 3 Fe and 1 Nb.", "The formation energy is relative to Ni's fitted energy, Fe's fitted energy, bcc Nb, black P (measured enthalpies usually start from red P or else from white P, which lies higher) and O₂'s fitted energy.", "No other structure of this formula was found to lie lower.", "The magnetic order is undecided, since the lowest states are too close to rank with confidence.", "Occupations of the d shells' natural orbitals, out of 1 for each spin, with U = 2.5 eV on Fe and 2.4 eV on Ni: Ni1, majority 1.00 × 5 and minority 1.00 × 2, 0.99, 0.11 × 2; Ni2, majority 1.00 × 5 and minority 1.00 × 3, 0.10 × 2; Fe1, majority 1.00, 0.99 × 4 and minority 0.21 × 2, 0.10 × 2, 0.08; Fe2, majority 1.00, 0.99 × 4 and minority 0.21 × 2, 0.10 × 2, 0.07. Other sites are left out.", "The band gap is direct, at Γ. Both edges of the gap belong to the minority spin."]}, "run_times": {"relaxation_and_ground_state": ["The learned potential PET-OMat, first guess at the structure, which DFT may not use (36 atoms): 13 s on 4 vCPUs (Intel Xeon).", "r²SCAN+U single point, 45 runs (spin-polarised): from 8 s (36 atoms, 3×3×3 k-mesh, light settings) to 82 s (72 atoms, 16 k-points, light settings) on 16 vCPUs, summing to 19 min.", "r²SCAN+U relaxation (36 atoms, 3×3×3 k-mesh, spin-polarised, 6 steps): 16 s on 16 vCPUs (AMD EPYC).", "r²SCAN+U single point (36 atoms, 3×3×3 k-mesh, light settings): 79 s on 4 vCPUs (AMD EPYC).", "r²SCAN+U single point with band energies, 2 runs (36 atoms, 98 k-points, spin-polarised): 29 s (bands at 3 k-points) and 60 s (bands at 43 k-points) on 16 vCPUs (AMD EPYC).", "Together these used 5.7 vCPU-hours."]}}